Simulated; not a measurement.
{"formula": "BeAl2O4", "space_group": "Pnma", "property": "the elastic constants, and the bulk, shear and Young's moduli", "method": {"name": "small strains, starting from the crystal as relaxed in rVV10", "program": "VASP 6.6.1", "run_in": "rVV10", "as_run": ["VASP strained the relaxed crystal, in rVV10."], "in_general": "The cell is strained slightly along each independent direction, its atoms are relaxed, and the elastic constants are read from the stresses, in the ground state's own method and magnetic order. The moduli are Hill's means for a dense polycrystal at 0 K. They say how a perfect crystal gives at first, and nothing of when it yields or breaks. Our DFT code, VASP or ABINIT gives the forces and stresses, and our own scripts fit the constants to them. Outside our DFT code they also relax the atoms, and they correct VASP's stress for its cutoff."}, "notes": ["VASP strained the relaxed crystal, in rVV10."], "structure": {"cell": {"a": 9.528, "b": 5.547, "c": 4.476}, "sites": [["Be", "4c", 0.093, 0.25, 0.4344], ["Al", "4a", 0, 0, 0], ["Al", "4c", 0.2736, 0.25, 0.9942], ["O", "4c", 0.0906, 0.25, 0.7874], ["O", "4c", 0.4336, 0.25, 0.2406], ["O", "8d", 0.163, 0.0159, 0.258]], "relaxed_in": "rVV10", "starting_structure": "a measured one from the Crystallography Open Database"}, "values": {"bulk_modulus_in_GPa": 212, "shear_modulus_in_GPa": 144, "Young's_modulus_in_GPa": 353}, "notes_on_the_results": {"notes": ["Elastic constants in GPa (atoms relaxed under strains of about 1%, x along a and y in the plane of a and b): C₁₁ = 398, C₁₂ = 115, C₁₃ = 97.6, C₂₂ = 423, C₂₃ = 92.1, C₃₃ = 482, C₄₄ = 132, C₅₅ = 137, C₆₆ = 127.", "A polycrystal, by Hill's mean: bulk modulus 212 GPa, shear modulus 144 GPa, Young's modulus 353 GPa, Poisson's ratio 0.22."]}, "run_times": {"this_calculation": ["The learned potential PET-OMat, finite-difference Hessian to precondition DFT's relaxation, 6 runs (28 atoms): 9 to 11 s each on 4 vCPUs (AMD EPYC), summing to 60 s.", "VASP, rVV10 relaxation in a fixed cell for the elastic constants, 6 runs (28 atoms, 80 k-points, 3 steps): 2.8 to 5.2 min each on 32 vCPUs, summing to 24 min.", "Together these used 13 vCPU-hours."]}}